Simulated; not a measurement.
{"material": "amorphous SiO₂/largely crystalline HfO₂ with an oxide layer of 50% Al and 50% Ba", "family": "dipole layers between amorphous silica and largely crystalline hafnia", "design": {"dopant": "Ba", "codopant": "Al", "share": 50}, "added_cations_1e14_per_cm2": {"Al": 3.63, "Ba": 3.63}, "method": "Learned potentials made this structure. NEP89 quenched the two films, and PET-MAD relaxed them, and then, with every mass set to 25 u, melted the middle of the stack at 5000 K, held it at 3200 K for 4.5 ps, cooled it to 1400 K in 9 ps and then to 100 K, and relaxed it. r²SCAN at 500 eV (PAW, Γ point, dipole correction) then relaxed it for up to 12 steps, towards 0.12 eV/Å. Atoms tagged 0 stayed where the potentials put them, and those tagged 2 moved as one body. The undoped stacks' and crystalline oxides' values were calculated beforehand in the DFT code, with the same PAW files. A threshold shift is the vacuum step of a blank, which is the same stack with a layer of HfO₂, less this stack's.", "check_against_measurements": "This method missed its check: for six elements, differences between mean shifts were 0.32 V off, where 0.25 was allowed and predicting no change gives 0.44. That supports a large change's direction, and not its size. The other quantities are unchecked. Measured with Al alone, in other stacks: +40 mV for each 10¹⁴/cm² (Suarez-Segovia et al., IEEE Electron Device Letters), and +0.12 V for 0.56 nm of its oxide (Zheng et al., IEEE Transactions on Electron Devices, 2022). No measured shift was compared for Ba.", "limits": "There is no silicon channel, gate metal or fixed charge, and the layer was put at the interface by hand. The potentials have no explicit long-range electrostatics. PET-MAD's energies favour large dipoles more than r²SCAN's do, so it probably exaggerates differences between layers. The slab's free faces can set its gap. The melt's height is fixed by an assumed volume for each oxide, which the added thickness mostly repeats.", "note": "This is one small glass. Its step scatters from glass to glass by 0.6 to 1.2 V, depending on the layer, so only the mean of many is a prediction. A state's shares are as the DFT code divides it among the atoms, and another division would give other shares.", "zero_of_the_shifts": "The blank only adds HfO₂ to HfO₂, which should shift nothing, yet its vacuum step lies 0.26 ± 0.05 V from that of the stack with no layer, for an unknown cause. So the zero of these shifts is unsure by about that much, and those from the blank were mostly more negative than the measured ones.", "threshold_shift_of_all_cells_V": {"mean": -0.695, "standard_error": 0.081, "cells": 128, "mean_from_the_stack_with_no_layer": -0.43}, "r2SCAN": {"vacuum_step_hafnia_less_silica_eV": -1.947, "slab_gap_eV": 2.692, "highest_filled_state_shares": {"Si": 0.03, "O": 0.96, "Hf": 0.0, "Ba": 0.01, "Al": 0.0}, "lowest_empty_state_shares": {"Si": 0.0, "O": 0.39, "Hf": 0.61, "Ba": 0.0, "Al": 0.0}, "threshold_shift_V": 0.034, "largest_force_left_eV_per_angstrom": 0.114, "dopants": {"Al": {"effective_coordination_number": 3.84, "oxygen_bond_angstrom": 1.773, "share_of_its_oxygens_on_Si": 0.56, "share_of_its_oxygens_on_Hf": 0.44}, "Ba": {"effective_coordination_number": 5.97, "oxygen_bond_angstrom": 2.723, "share_of_its_oxygens_on_Si": 0.73, "share_of_its_oxygens_on_Hf": 0.36}}, "Si_O_Si_bridges": 41, "oxygens_on_one_Si": 14, "O_O_bonds": 0}, "structure_from_the_learned_potentials": {"cell_angstrom": [10.5, 10.5, 29.0], "elements": "Si Si O O O O Si Si O Si Si Si O O Si O O O O O Si Si Si O Si Si O O Si Si O Si O O O O O Si Si O O O O O O O O O O O Si O Si O O O Si O O O Si O O O O O O O O Si Si O O O O O O O O Hf Hf O Hf Hf O O Hf O O Hf Hf O O O Hf O O O O O O O Hf O O Hf Hf Hf Hf O O Hf Hf O O O Hf Hf O O O O O O Hf O O Hf Hf O O O O Hf O O Hf O O O Hf O Hf O O O Ba O O Ba Al O Ba O O Al Ba O Al O Al O", "tags": "010100010111011111010101011000001110111100011011101101011010000110011010122222112222222112211212121211111112222112212221112122121212211111221111111111111111111111", "positions_angstrom": [[0.085, 1.847, 6.23], [1.027, 8.07, 9.224], [5.733, 1.923, 8.892], [1.605, 3.32, 11.292], [9.48, 2.924, 5.599], [9.494, 8.159, 6.17], [8.336, 3.964, 6.226], [7.512, 5.467, 14.659], [6.788, 7.422, 5.94], [3.224, 3.388, 11.294], [6.803, 1.284, 9.893], [1.293, 9.393, 14.667], [6.843, 3.628, 5.651], [2.508, 6.226, 13.994], [2.194, 9.59, 11.658], [3.781, 9.463, 11.187], [1.334, 0.436, 11.635], [8.836, 10.1, 12.534], [8.656, 5.58, 6.121], [8.762, 7.484, 12.786], [0.212, 9.227, 6.521], [0.026, 3.487, 11.484], [4.4, 2.756, 8.497], [10.12, 4.977, 12.17], [8.275, 7.118, 6.602], [8.86, 7.196, 9.605], [1.336, 8.586, 10.71], [4.267, 8.167, 5.158], [3.259, 9.254, 5.909], [3.869, 7.798, 8.277], [1.657, 8.867, 5.798], [5.261, 3.991, 5.912], [6.634, 1.836, 11.399], [8.257, 6.082, 10.622], [7.121, 4.226, 15.567], [4.216, 2.88, 5.287], [2.177, 9.11, 13.239], [5.33, 9.145, 10.636], [8.744, 5.842, 12.143], [3.646, 3.416, 9.73], [1.594, 2.156, 5.681], [10.28, 0.24, 6.034], [2.362, 7.375, 8.705], [4.916, 8.009, 9.523], [2.37, 3.568, 14.048], [8.092, 7.309, 8.222], [8.306, 1.545, 9.314], [4.009, 2.125, 11.971], [5.849, 2.328, 13.924], [3.715, 9.208, 7.479], [5.493, 1.567, 12.57], [8.743, 8.618, 10.373], [5.203, 6.975, 5.838], [7.678, 5.099, 13.075], [8.313, 3.641, 7.806], [6.485, 8.512, 11.723], [8.131, 8.821, 11.854], [0.012, 2.103, 7.831], [10.416, 6.895, 9.329], [4.516, 6.73, 7.277], [3.172, 1.799, 5.958], [5.078, 5.465, 5.212], [3.427, 1.845, 7.569], [3.642, 4.765, 12.027], [9.875, 3.534, 9.985], [3.462, 0.288, 5.401], [4.916, 3.97, 7.524], [2.394, 9.576, 15.855], [6.269, 10.236, 9.912], [9.313, 2.744, 8.7], [3.26, 4.861, 13.646], [0.502, 9.185, 8.139], [10.3, 7.964, 18.405], [4.328, 4.283, 22.029], [1.851, 2.528, 23.786], [4.66, 6.033, 23.84], [9.91, 2.526, 23.841], [1.851, 6.03, 23.787], [5.265, 8.105, 18.586], [9.534, 6.04, 18.575], [3.217, 9.53, 22.313], [7.1, 9.532, 23.785], [5.805, 7.779, 23.415], [0.554, 4.275, 23.416], [4.328, 0.781, 22.03], [1.8, 7.781, 21.828], [0.553, 7.776, 23.415], [2.923, 6.135, 20.218], [7.944, 8.847, 15.573], [0.556, 0.776, 23.416], [8.468, 9.529, 22.313], [0.399, 4.7, 17.961], [5.711, 2.75, 19.548], [9.58, 0.777, 22.028], [4.081, 2.304, 18.422], [7.05, 7.776, 21.828], [2.918, 2.45, 20.178], [1.851, 9.528, 23.786], [7.98, 9.51, 19.836], [7.102, 6.032, 23.788], [8.186, 2.503, 20.219], [10.259, 0.518, 18.412], [7.043, 4.224, 19.773], [2.659, 0.857, 17.979], [5.124, 0.409, 18.604], [1.504, 7.84, 19.763], [1.607, 4.328, 19.659], [3.216, 6.032, 22.314], [5.803, 0.779, 23.416], [4.659, 9.529, 23.84], [7.098, 2.528, 23.785], [3.678, 9.489, 17.709], [6.484, 7.788, 16.494], [9.911, 6.027, 23.838], [1.8, 4.279, 21.83], [2.722, 7.652, 18.052], [8.467, 2.526, 22.314], [8.467, 6.027, 22.313], [4.657, 2.533, 23.842], [7.772, 7.251, 18.017], [7.785, 1.357, 17.866], [0.469, 0.251, 14.262], [9.578, 4.275, 22.03], [0.359, 9.519, 20.309], [3.217, 2.532, 22.313], [7.05, 0.778, 21.829], [0.489, 2.63, 19.578], [5.802, 4.28, 23.417], [9.502, 2.52, 18.057], [7.047, 4.281, 21.83], [8.318, 4.332, 18.27], [1.8, 0.782, 21.828], [9.578, 7.778, 22.026], [6.808, 7.579, 19.733], [0.409, 6.043, 20.06], [2.866, 9.522, 19.929], [6.865, 0.961, 19.506], [4.757, 2.874, 16.666], [4.329, 7.781, 22.027], [9.91, 9.527, 23.84], [1.442, 0.767, 19.7], [8.231, 6.056, 20.226], [4.111, 6.18, 18.501], [5.702, 5.82, 19.766], [3.199, 4.325, 18.352], [9.915, 2.32, 12.42], [3.384, 1.445, 14.729], [6.521, 6.757, 14.777], [4.657, 4.844, 14.438], [4.433, 7.922, 13.709], [5.387, 4.317, 15.886], [5.291, 5.841, 16.93], [0.626, 4.789, 15.294], [5.015, 9.081, 16.23], [5.258, 0.038, 12.987], [9.095, 7.865, 14.704], [7.881, 1.326, 15.06], [8.923, 6.156, 15.17], [9.638, 9.503, 19.025], [9.861, 2.617, 16.23], [10.387, 0.647, 12.627], [0.259, 8.188, 14.904]]}, "structure_after_r2SCAN": {"cell_angstrom": [10.5, 10.5, 29.0], "elements": "Si Si O O O O Si Si O Si Si Si O O Si O O O O O Si Si Si O Si Si O O Si Si O Si O O O O O Si Si O O O O O O O O O O O Si O Si O O O Si O O O Si O O O O O O O O Si Si O O O O O O O O Hf Hf O Hf Hf O O Hf O O Hf Hf O O O Hf O O O O O O O Hf O O Hf Hf Hf Hf O O Hf Hf O O O Hf Hf O O O O O O Hf O O Hf Hf O O O O Hf O O Hf O O O Hf O Hf O O O Ba O O Ba Al O Ba O O Al Ba O Al O Al O", "tags": "010100010111011111010101011000001110111100011011101101011010000110011010122222112222222112211212121211111112222112212221112122121212211111221111111111111111111111", "positions_angstrom": [[0.085, 1.847, 6.23], [1.024, 8.07, 9.226], [5.733, 1.923, 8.892], [1.564, 3.33, 11.322], [9.48, 2.924, 5.599], [9.494, 8.159, 6.17], [8.336, 3.964, 6.226], [7.457, 5.608, 14.712], [6.788, 7.422, 5.94], [3.18, 3.376, 11.252], [6.814, 1.331, 9.902], [1.19, 9.504, 14.643], [6.843, 3.628, 5.651], [2.334, 6.241, 13.789], [2.141, 9.642, 11.644], [3.735, 9.517, 11.206], [1.245, 0.463, 11.58], [8.758, 10.142, 12.498], [8.656, 5.58, 6.121], [8.729, 7.525, 12.8], [0.212, 9.227, 6.521], [-0.017, 3.526, 11.464], [4.4, 2.756, 8.497], [10.096, 5.012, 12.165], [8.275, 7.118, 6.602], [8.846, 7.202, 9.612], [1.326, 8.588, 10.718], [4.267, 8.167, 5.158], [3.259, 9.254, 5.909], [3.869, 7.798, 8.277], [1.657, 8.867, 5.798], [5.261, 3.991, 5.912], [6.632, 1.996, 11.363], [8.227, 6.098, 10.641], [6.954, 4.393, 15.593], [4.216, 2.88, 5.287], [2.135, 9.228, 13.254], [5.302, 9.207, 10.676], [8.724, 5.89, 12.159], [3.588, 3.404, 9.695], [1.594, 2.156, 5.681], [10.28, 0.24, 6.034], [2.362, 7.375, 8.705], [4.888, 8.077, 9.54], [2.41, 3.599, 14.05], [8.092, 7.309, 8.222], [8.322, 1.551, 9.327], [3.964, 2.106, 11.915], [5.751, 2.429, 13.871], [3.715, 9.208, 7.479], [5.488, 1.651, 12.503], [8.717, 8.624, 10.378], [5.203, 6.975, 5.838], [7.71, 5.16, 13.161], [8.313, 3.641, 7.806], [6.446, 8.478, 11.716], [8.072, 8.841, 11.84], [0.012, 2.103, 7.831], [10.406, 6.901, 9.35], [4.516, 6.73, 7.277], [3.172, 1.799, 5.958], [5.078, 5.465, 5.212], [3.427, 1.845, 7.569], [3.627, 4.756, 11.955], [9.872, 3.578, 9.958], [3.462, 0.288, 5.401], [4.916, 3.97, 7.524], [2.242, 9.726, 15.86], [6.289, 10.284, 9.99], [9.313, 2.744, 8.7], [3.189, 4.916, 13.543], [0.502, 9.185, 8.139], [10.111, 8.199, 18.309], [4.123, 4.518, 21.922], [1.647, 2.762, 23.679], [4.456, 6.267, 23.733], [9.706, 2.76, 23.734], [1.647, 6.265, 23.68], [5.092, 8.336, 18.492], [9.36, 6.26, 18.418], [3.013, 9.764, 22.206], [6.896, 9.766, 23.678], [5.601, 8.013, 23.308], [0.349, 4.51, 23.309], [4.123, 1.015, 21.922], [1.595, 8.015, 21.721], [0.348, 8.011, 23.308], [2.732, 6.364, 20.118], [7.872, 9.02, 15.532], [0.352, 1.011, 23.309], [8.264, 9.763, 22.206], [0.23, 4.902, 17.834], [5.538, 2.996, 19.393], [9.376, 1.012, 21.921], [3.89, 2.532, 18.309], [6.846, 8.011, 21.721], [2.733, 2.687, 20.071], [1.647, 9.763, 23.679], [7.804, 9.742, 19.741], [6.897, 6.266, 23.681], [7.996, 2.735, 20.116], [10.088, 0.746, 18.319], [6.867, 4.458, 19.665], [2.486, 1.072, 17.888], [4.953, 0.646, 18.493], [1.31, 8.063, 19.658], [1.42, 4.558, 19.536], [3.012, 6.267, 22.206], [5.598, 1.014, 23.309], [4.455, 9.764, 23.733], [6.893, 2.763, 23.678], [3.523, 9.698, 17.619], [6.341, 8.021, 16.395], [9.706, 6.261, 23.731], [1.596, 4.514, 21.723], [2.551, 7.875, 17.974], [8.262, 2.761, 22.207], [8.263, 6.262, 22.206], [4.453, 2.767, 23.734], [7.589, 7.465, 17.918], [7.617, 1.556, 17.763], [0.349, 0.334, 14.214], [9.373, 4.51, 21.922], [0.18, 9.749, 20.208], [3.013, 2.766, 22.206], [6.845, 1.013, 21.722], [0.304, 2.856, 19.48], [5.598, 4.515, 23.31], [9.324, 2.74, 17.957], [6.843, 4.515, 21.723], [8.148, 4.548, 18.173], [1.596, 1.016, 21.721], [9.374, 8.013, 21.919], [6.632, 7.803, 19.628], [0.218, 6.261, 19.926], [2.69, 9.746, 19.856], [6.68, 1.197, 19.391], [4.524, 3.103, 16.547], [4.124, 8.016, 21.92], [9.706, 9.761, 23.733], [1.266, 0.995, 19.592], [8.059, 6.289, 20.111], [3.934, 6.404, 18.405], [5.525, 6.046, 19.653], [3.022, 4.559, 18.254], [9.842, 2.364, 12.384], [3.396, 1.444, 14.642], [6.496, 6.931, 14.72], [4.581, 5.122, 14.325], [4.324, 7.86, 13.592], [5.215, 4.531, 15.802], [5.094, 6.076, 16.816], [0.539, 4.816, 15.162], [4.878, 9.319, 16.122], [5.381, 0.092, 12.844], [9.014, 7.975, 14.713], [7.811, 1.381, 14.949], [8.842, 6.294, 15.306], [9.459, 9.737, 18.927], [9.691, 2.778, 16.129], [10.298, 0.684, 12.562], [0.185, 8.276, 14.868]]}, "run_times": ["melt and quench of 2 cells with the learned potential PET-MAD, 64 runs (162 atoms): 2,515 to 5,271 s each on 4 vCPUs (AMD EPYC, Intel Xeon).", "r²SCAN relaxation, 128 runs (162 atoms): 84 to 915 s each on 16 vCPUs (AMD EPYC, Intel Xeon).", "HSE06 single point, 4 runs (162 atoms): 379 to 1,149 s each on 16 vCPUs (AMD EPYC, Intel Xeon)."]}